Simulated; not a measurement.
{"formula": "RbCu2VS4", "space_group": "Ama2", "property": "point defect", "of": {"defect": "Cu on V's site"}, "method": {"name": "r²SCAN supercell at one k-point, searched from several starting structures in PBEsol, corrected for its size, and set against HSE06's band edges", "program": "VASP 6.6.1, with our DFT code for the band edges and the permittivity, and pydefect 0.10.1 for the correction"}, "notes": ["Charges from +2 to −4 were calculated, in a supercell of 64 atoms whose images lie 12.1 Å apart. There, at one mean-value k-point, away from Γ, VASP relaxed 23 defect structures with PBEsol, and then, with r²SCAN, the best at each charge that the defect held. A relaxation stops, often at its first step in the second functional, once it is predicted to gain under 4 meV more in the first or 8 meV in the second, and that gain is counted. One that runs out of steps may have up to 50 meV left. The size correction (after Kumagai and Oba) uses a static permittivity of 7.5 to 8.7 by axis.", "The remaining notes are on the crystal's structure and ground state.", "r²SCAN puts Cu's and Ag's filled d levels too high, so such a compound's gap is typically 0.6 to 1.1 eV too narrow, and can close."], "caution": "Some of these results are doubtful; see the notes after them.", "structure": {"cell": {"a": 7.404, "b": 18.397, "c": 5.391}, "sites": [["Rb", "4b", 0.25, 0.1826, 0], ["Cu", "4a", 0, 0, 0.2629], ["Cu", "4b", 0.25, 0.396, 0.2464], ["V", "4b", 0.25, 0.3934, 0.7468], ["S", "4b", 0.25, 0.2991, 0.5096], ["S", "4b", 0.25, 0.4927, 0.5137], ["S", "8c", 0.0095, 0.3942, 0.9814]], "relaxed_in": "r²SCAN", "starting_structure": "a measured one from the Crystallography Open Database"}, "values": {"host_band_gap_eV": 2.15, "stable_charges": null, "transition_levels": [{"charges": "+1/0", "above_valence_band_eV": null, "below_conduction_band_eV": null}, {"charges": "0/-1", "above_valence_band_eV": null, "below_conduction_band_eV": null}, {"charges": "-1/-2", "above_valence_band_eV": null, "below_conduction_band_eV": null}], "formation_energy_with_fermi_level_at_valence_band_top_eV": {"+1": null, "0": null, "-1": null, "-2": 4.07, "-3": 6.41, "-4": 9.11}, "formation_energy_with_fermi_level_in_mid_gap_eV": null, "growth_for_these_energies": {"favours_the_defect": "most", "chemical_potentials_from_elements_at_0_K_eV": {"Cu": -0.55, "V": -4.23}, "in_equilibrium_with": ["solid CuS from the Materials Project", "solid RbCu₃S₃ from Alexandria", "solid RbCuS₄ (structure by analogy)"]}, "opposite_growth": {"chemical_potentials_from_elements_at_0_K_eV": {"Cu": 0.0, "V": -1.54}, "in_equilibrium_with": ["elemental Cu", "solid Rb₂CuVS₄ from the Materials Project", "solid V₃S₄ from the Materials Project"], "adds_to_formation_energy_eV": 2.14}, "unpaired_electrons": {"+1": null, "0": null, "-1": 3, "-2": 2}}, "ground_state": {"method": "r²SCAN", "program": "our DFT code", "energy_above_hull_meV_per_atom": 0, "magnetic_order": "none"}, "notes_on_the_results": {"notes": ["Aligned by the mean electrostatic potential, HSE06's valence-band top lies 0.53 eV below r²SCAN's, and its conduction-band bottom 0.34 eV above r²SCAN's, whose gap is 1.28 eV with the supercell's settings. Unless it is said below, a deep level stays put while those edges move, so its depth changes by that edge's shift.", "It isn't clear whether one of its orbitals shifts with a band edge from r²SCAN to HSE06, which leaves its level (+2/+1) unsettled.", "At a charge of −2, with two unpaired electrons and 55% of the atoms' spin on one Cu and three S, it has 4 S at 2.23 to 2.41 Å and 1 Cu at 2.64 Å, where V had 4 S at 2.15 to 2.22 Å and 1 Cu at 2.70 Å, and lies 0.3 Å off the site. At a charge of −1, with three unpaired electrons and 68% of the atoms' spin on two Cu and four S, it has 4 S at 2.20 to 2.37 Å, where V had 4 S at 2.15 to 2.22 Å. At a charge of 0, with two unpaired electrons and 62% of the atoms' spin on two Cu and two S, it has 4 S at 2.18 to 2.39 Å, where V had 4 S at 2.15 to 2.22 Å. At a charge of +1, with three unpaired electrons and 71% of the atoms' spin on four Cu and four S, it has 3 S at 2.13 to 2.27 Å and 2 Cu at 2.45 to 2.54 Å, where V had 4 S at 2.15 to 2.22 Å and 1 Cu at 2.70 Å (of which 1 S is now 2.69 Å away), and lies 0.6 Å off the site, and 2 S atoms have moved 0.9 to 1.0 Å off their sites, and two S have formed a bond of 2.06 Å. At a charge of +2, it has 3 S at 2.09 to 2.28 Å, where V had 4 S at 2.15 to 2.22 Å (of which 1 S is now 2.80 Å away), and lies 0.7 Å off the site, and 2 S atoms have moved 1.0 to 1.1 Å off their sites, and two S have formed a bond of 2.04 Å.", "Where Cu has a partly filled d or f shell, its levels are less sure, since r²SCAN misplaces such a shell. The spin isn't settled, since with one unpaired electron the charge of +1 lies only about 0.02 eV higher than with three.", "This method gives each carrier all of its band edge's move from r²SCAN to HSE06, or none of it, though a carrier may really take a part. Carriers that several atoms near the defect share are given none, which may leave the calculated state too low at a charge of +2, +1, 0 and −1. So the energy at a charge of +2, +1, 0 or −1 turns on that, and isn't settled. That leaves the list of stable charges, the formation energy in mid-gap and the levels (+2/+1), (+1/0), (0/−1) and (−1/−2) unsettled.", "The energy at a charge of +2 turns on whether one of its orbitals shifts with a band edge from r²SCAN to HSE06, so neither that nor its levels are settled. Whether a charge more positive than +1 is stable isn't known, since that turns on an energy that this method can't give.", "With the Fermi level near enough to the conduction-band bottom its energy is below zero, so it would form until it had pushed the Fermi level back.", "The size correction reaches 2.8 eV, so the energy at a charge of −3 and −4 is less sure. Each charge's spin was chosen at a k-point that splits degenerate levels, and in PBEsol unless another came close there, so a higher one may be the true one. Only the nearest neighbours are listed, so longer bonds may be left out.", "With two or more holes, this defect may have a lower structure than the search found, since the atoms around it can then bond or move in more ways than were tried. So the values that this is likeliest to change aren't given, and the others are for the structures that were found."], "on_the_method": {"known_error": "This sort of defect wasn't checked systematically, but donors' levels deeper than 0.1 eV were 0.4 eV from measured ones on average, and anion vacancies' 0.6 eV; formation energies were 0.5 eV off for Schottky and Frenkel pairs, nearly all in halides, and a like calculation of neutral oxygen vacancies was 0.8 eV off."}}, "run_times": {"this_property": ["Our DFT code, r²SCAN single point (16 atoms, 36 k-points): 36 s on 4 vCPUs (Intel Xeon Platinum 8259CL).", "Our DFT code, HSE06 single point with band energies (16 atoms, 48 k-points, bands at 1 k-point): 4.1 min on 16 vCPUs (AMD EPYC).", "Our DFT code, r²SCAN single point with band energies (16 atoms, 48 k-points, bands at 4 k-points): 18 s on 4 vCPUs (AMD EPYC).", "Our DFT code, r²SCAN DFPT Γ-point phonons, permittivity and Born charges with their ground state (16 atoms, 72 k-points, further k-points of its own for the field's response): 4.0 min on 4 vCPUs (AMD EPYC 9R45).", "pydefect, finite-size charge corrections, 28 runs: 2 to 3 s each on 4 vCPUs (AMD EPYC), summing to 66 s.", "Its runs, timed or not, include those on the perfect crystal, and any on an element, but not those behind its hull of competing phases."]}}